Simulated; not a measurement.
{"formula": "La4Ir3Ge", "space_group": "Pmm2", "property": "relaxed structure and formation energy", "method": {"name": "r²SCAN", "program": "our DFT code", "known_error": "On alloys and other crystals with few anions or none in our tests, it missed measured formation enthalpies by 0.05 eV per atom and volumes by 1.5% on average. Its competing phases and elements may have used any of our builds. Put on one zero, their energies agreed within 0.13 meV per atom in nine of ten, but about one magnetic run in fifty ended in another state."}, "notes": ["A learned potential took the relaxation's first steps, and DFT finished it. No distortion of lower symmetry was looked for, except any that an order of spins or orbitals brings, so the crystal may be unstable against one.", "The values with spin–orbit coupling rest on a further run, with no atom moved. All the others leave it out. In our tests on six compounds, our DFT code and VASP differed by 0.01 eV per atom on average in the coupling's effect on the formation energy.", "The hull is built from a list of measured and predicted phases of these elements, in the same method. Most of those were relaxed by a learned potential and then loosely by DFT, which in a few left the potential's cell as it was.", "In our tests the cohesive energies of 22 transition metals missed by 0.4 eV per atom on average, and a compound carries its elements' errors in proportion.", "The states at the Fermi level are averaged over about 0.1 eV.", "A label such as La1 counts that element's sites, in the structure's order.", "The formation energy is relative to double hcp La, fcc Ir and diamond Ge.", "Our list of phases has no other structure of this formula, so none was compared."], "values": {"formation_energy_eV_per_atom": -0.803, "energy_above_hull_meV_per_atom": 53, "cohesive_energy_eV_per_atom": 5.92, "band_gap_eV": 0.0, "states_at_fermi_level_per_eV_per_atom": 0.51, "unenhanced_sommerfeld_coefficient_mJ_per_K2_per_mol_of_atoms": 1.2, "density_g_per_cm3": 10.1, "volume_Å3_per_atom": 24.77, "magnetic_order": "none", "formation_energy_with_spin_orbit_eV_per_atom": -0.781, "band_gap_with_spin_orbit_eV": 0.0, "states_at_fermi_level_with_spin_orbit_per_eV_per_atom": 0.52, "dimensions_of_bonding": 3, "is_polar": true, "nearest_neighbours_Å": {"Ir–Ge": 2.6, "La–Ir": 2.88}, "neighbours": {"La1": "3 Ir (1 at 2.88 and 2 at 3.10 Å), 4 Ge at 3.15 Å and 6 La (2 at 3.83 and 4 at 3.88 Å)", "La2": "5 Ir (1 at 2.88 and 4 at 3.15 Å), 2 Ge at 3.11 Å and 6 La (4 at 3.78 and 2 at 3.83 Å)", "La3": "7 Ir (4 at 3.09, 1 at 3.14 and 2 at 3.28 Å) and 6 La (2 at 3.68 and 4 at 3.78 Å)", "La4": "6 Ir (4 at 3.06 and 2 at 3.16 Å), 1 Ge at 3.30 Å and 6 La (2 at 3.68 and 4 at 3.88 Å)", "Ir1 and Ir2": "7 La at 2.88 to 3.28 Å and 2 Ir at 2.89 Å", "Ir3": "2 Ge at 2.60 Å (114° apart) and 7 La (2 at 3.10, 1 at 3.14 and 4 at 3.15 Å)", "Ge": "2 Ir at 2.60 Å (114° apart) and 7 La (2 at 3.11, 4 at 3.15 and 1 at 3.30 Å)"}, "lowest_mixture_of_other_formulas": [{"formula": "LaIr", "space_group": "P6_3/mmc", "share_of_atoms": 0.625, "formation_energy_eV_per_atom": -0.8, "structure_is_from": "Alexandria"}, {"formula": "La3IrGe2", "space_group": "Pnma", "share_of_atoms": 0.375, "formation_energy_eV_per_atom": -0.948, "structure_is_from": "Alexandria"}], "energy_above_that_mixture_meV_per_atom": 53}, "structure": {"cell": {"a": 4.207, "b": 4.356, "c": 10.811}, "sites": [["La", "1a", 0, 0, 0], ["La", "1b", 0, 0.5, 0.2918], ["La", "1c", 0.5, 0, 0.5016], ["La", "1d", 0.5, 0.5, 0.7754], ["Ir", "1a", 0, 0, 0.7341], ["Ir", "1b", 0, 0.5, 0.5578], ["Ir", "1c", 0.5, 0, 0.2111], ["Ge", "1d", 0.5, 0.5, 0.0805]], "relaxed_in": "r²SCAN", "before_relaxation": {"source": "a calculated one from the Alexandria database", "space_group": "Pmm2", "cell": {"a": 4.196, "b": 4.374, "c": 10.879}, "sites": [["La", "1a", 0, 0, 0], ["La", "1b", 0, 0.5, 0.29], ["La", "1c", 0.5, 0, 0.5011], ["La", "1d", 0.5, 0.5, 0.775], ["Ir", "1a", 0, 0, 0.7331], ["Ir", "1b", 0, 0.5, 0.557], ["Ir", "1c", 0.5, 0, 0.2112], ["Ge", "1d", 0.5, 0.5, 0.0772]]}}, "notes_on_the_results": {"notes": ["The relaxed crystal is itself among the listed phases, one from Alexandria.", "No lower state came from starting with parallel spins."]}, "run_times": {"relaxation_and_ground_state": ["The learned potential PET-MAD, first guess at the structure, which DFT may not use (8 atoms): 10 s on 4 vCPUs (Intel Xeon).", "Our DFT code, r²SCAN single point, 5 runs (8 atoms): from 16 s (168 k-points, light settings) to 34 s (168 k-points, spin-polarised, light settings) on 4 vCPUs, summing to 1.9 min.", "Our DFT code, r²SCAN relaxation (8 atoms, 210 k-points, 6 steps): 72 s on 4 vCPUs (Intel Xeon Platinum 8124M).", "Our DFT code, r²SCAN single point with band energies (8 atoms, 240 k-points, bands at 219 k-points): 38 s on 4 vCPUs (Intel Xeon 6975P-C).", "Our DFT code, r²SCAN single point with density of states (8 atoms, 147 k-points, 1,176-point k-mesh for the density of states): 41 s on 4 vCPUs (Intel Xeon 6975P-C).", "Our DFT code, r²SCAN+SOC single point with density of states (8 atoms, 147 k-points, 1,176-point k-mesh for the density of states): 4.1 min on 4 vCPUs (Intel Xeon 6975P-C).", "Together these used 35 vCPU-minutes."]}}